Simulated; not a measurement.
{"formula": "KReO4", "space_group": "I4_1/a", "property": "spin–orbit splittings at the band edges", "method": {"name": "r²SCAN with spin–orbit coupling", "program": "dft", "known_error": "In our tests on 11 semiconductors with no atom heavier than tellurium, r²SCAN's split-off energies were typically 5% under the measured ones (in Carrier and Wei, arXiv:cond-mat/0403409), while its gaps are usually too narrow, and its spin splittings have had only one test against measurement (Sakano et al., arXiv:1205.3005)."}, "notes": ["The bands, and so the gap, were made self-consistent with spin–orbit coupling, with no atom moved.", "The crystal has an inversion, which with time reversal keeps every level twofold, so no band's spins are split.", "The remaining notes are on the crystal's structure and ground state.", "The gap in r²SCAN is typically 20 to 30% too narrow, by our tests."], "structure": {"origin_choice": 2, "cell": {"a": 5.699, "c": 12.495}, "sites": [["K", "4a", 0, 0.25, 0.125], ["Re", "4b", 0, 0.25, 0.625], ["O", "16f", 0.1244, 0.0336, 0.7039]], "relaxed_in": "r²SCAN", "starting_structure": "a measured one from the Crystallography Open Database"}, "values": {"r²SCAN_gap_without_the_coupling_eV": 4.59, "r²SCAN_gap_with_the_coupling_eV": 4.55, "valence_top_at": "Γ", "conduction_bottom_at": "Γ", "valence_spin_splitting_meV": 0, "valence_spin_splitting_coefficient_α_eV_Å": 0, "conduction_spin_splitting_meV": 0, "conduction_spin_splitting_coefficient_α_eV_Å": 0}, "ground_state": {"method": "r²SCAN", "program": "dft", "energy_above_hull_meV_per_atom": 0, "magnetic_order": "none"}, "notes_on_the_results": {"notes": ["Without the coupling, neither edge is a threefold level that lies clear of the other bands, so no split-off energy is given.", "The remaining notes are on the crystal's structure and ground state.", "An estimate puts this formula's other structure higher. It rests on a stored DFT result in the DFT code's r²SCAN+rVV10, shifted by a fit to the scale of the DFT code's r²SCAN. Only the shift depends on a structure that a learned potential relaxed."]}, "run_times": {"this_property": ["r²SCAN+SOC single point with band energies (12 atoms, 4×4×4 k-mesh, with a search for the band edges over many further k-points): 10 s on 16 vCPUs (AMD EPYC)."]}}